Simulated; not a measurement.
{"formula": "RbK5Cl6", "space_group": "C2/m", "property": "relaxed structure and formation energy", "method": {"name": "r²SCAN+rVV10", "program": "dft"}, "notes": ["A learned potential took the relaxation's first steps, and DFT finished it. No distortion of lower symmetry was looked for, except any that an order of spins or orbitals brings, so the crystal may be unstable against one.", "The hull is built from a list of measured and predicted phases of these elements, in the same method. Most of those were relaxed by a learned potential and then loosely by DFT, which in a few left the potential's cell as it was.", "A label such as K1 counts that element's sites, in the structure's order.", "The formation energy is relative to bcc Rb, bcc K and Cl₂ molecules.", "Our list of phases has no other structure of this formula, so none was compared.", "The gap of a halide in r²SCAN+rVV10 is typically 25 to 35% too narrow, by our tests."], "structure": {"cell": {"a": 7.703, "b": 13.339, "c": 7.701, "beta": 109.5}, "sites": [["Rb", "2a", 0, 0, 0], ["K", "2d", 0, 0.5, 0.5], ["K", "4g", 0, 0.3331, 0], ["K", "4h", 0, 0.1653, 0.5], ["Cl", "4i", 0.2566, 0, 0.7452], ["Cl", "8j", 0.2444, 0.3293, 0.7456]], "relaxed_in": "r²SCAN+rVV10", "before_relaxation": {"source": "a calculated one from the Alexandria database", "space_group": "C2/m", "cell": {"a": 7.873, "b": 13.641, "c": 7.872, "beta": 109.46}, "sites": [["Rb", "2a", 0, 0, 0], ["K", "2d", 0, 0.5, 0.5], ["K", "4g", 0, 0.3335, 0], ["K", "4h", 0, 0.1658, 0.5], ["Cl", "4i", 0.2555, 0, 0.745], ["Cl", "8j", 0.245, 0.3296, 0.7463]]}}, "values": {"formation_energy_eV_per_atom": -2.283, "energy_above_hull_meV_per_atom": 4, "cohesive_energy_eV_per_atom": 3.39, "band_gap_eV": 5.75, "gap_is_direct": true, "least_direct_gap_eV": 5.75, "density_g_per_cm3": 2.2, "volume_Å3_per_atom": 31.08, "magnetic_order": "none", "dimensions_of_bonding": 3, "is_polar": false, "nearest_neighbours_Å": {"K–Cl": 3.07, "Rb–Cl": 3.21}, "neighbours": {"Rb": "6 Cl (4 at 3.21 and 2 at 3.22 Å) [RbCl₆ octahedron]", "K1": "6 Cl (2 at 3.07 and 4 at 3.15 Å) [KCl₆ octahedron]", "K2": "6 Cl at 3.14 Å [KCl₆ octahedron]", "K3": "6 Cl (2 at 3.09, 2 at 3.14 and 2 at 3.15 Å) [KCl₆ octahedron]", "Cl1": "5 K (1 at 3.07 and 4 at 3.14 Å) and 1 Rb at 3.22 Å", "Cl2": "5 K (1 at 3.09, 2 at 3.14 and 2 at 3.15 Å) and 1 Rb at 3.21 Å"}, "lowest_mixture_of_other_formulas": [{"formula": "KCl", "space_group": "Fm-3m", "share_of_atoms": 0.833, "formation_energy_eV_per_atom": -2.288, "structure_is_from": "the Materials Project"}, {"formula": "RbCl", "space_group": "Pm-3m", "share_of_atoms": 0.167, "formation_energy_eV_per_atom": -2.282, "structure_is_from": "the Materials Project"}], "energy_above_that_mixture_meV_per_atom": 4}, "notes_on_the_results": {"notes": ["The RbCl in the mixture lies 5 meV per atom below its usual form, which is in space group Fm-3m (COD 9009736).", "The relaxed crystal is itself among the listed phases, one from Alexandria.", "No moments survive from a start with parallel spins.", "The band gap is direct, at Γ."], "on_the_method": {"known_error": "On compounds with a large volume per atom in our tests, it missed measured formation enthalpies by 0.06 eV per atom and volumes by 1.7% on average. Its competing phases and elements may have used any of our builds. Put on one zero, their energies agreed within 0.13 meV per atom in nine of ten, but about one magnetic run in fifty ended in another state."}}, "run_times": {"relaxation_and_ground_state": ["The learned potential PET-MAD, first guess at the structure, which DFT may not use (12 atoms): 12 s on 4 vCPUs (AMD EPYC).", "r²SCAN+rVV10 single point (12 atoms, 3×3×3 k-mesh, spin-polarised): 10 s on 4 vCPUs (Intel Xeon).", "r²SCAN+rVV10 single point (12 atoms, 5×5×5 k-mesh): 4 s on 16 vCPUs (AMD EPYC).", "r²SCAN+rVV10 relaxation (12 atoms, 3×3×3 k-mesh, 4 steps): 5 s on 16 vCPUs (AMD EPYC).", "r²SCAN+rVV10 single point with band energies (12 atoms, 3×3×3 k-mesh, bands at 80 k-points): 6 s on 16 vCPUs (AMD EPYC).", "r²SCAN+rVV10 single point with band energies (12 atoms, 3×3×3 k-mesh, bands at 5 k-points): 13 s on 4 vCPUs (Intel Xeon).", "Together these used 6.3 vCPU-minutes."]}}